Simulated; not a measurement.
{"formula": "(C2H10N2)(C4H2O4)", "space_group": "P-1", "property": "band gap", "method": {"name": "HSE06, without phonons or spin–orbit coupling, but for the values that name the coupling", "program": "dft", "known_error": "In our tests on crystals of molecules or rare-gas atoms, HSE06's gap was 2 to 4.6 eV narrower than our G₀W₀'s and 3.8 narrower than one measured band gap, though 0.3 above one edge of absorption."}, "notes": ["HSE06's band edges were sought on its k-mesh, at points where the ground state's bands lie at or near their edges, and where its own levels pointed to a narrower gap. So a place that symmetry doesn't fix is usually taken from those bands, and is only rough.", "Coordinates of k are in the reciprocal axes of the conventional cell."], "structure": {"cell": {"a": 5.011, "b": 5.602, "c": 7.076, "alpha": 89.95, "beta": 103.52, "gamma": 100.99}, "sites": [["C", "2i", 0.1031, 0.4191, 0.0406], ["C", "2i", 0.1137, 0.0475, 0.5688], ["C", "2i", 0.3265, 0.9048, 0.6649], ["H", "2i", -0.0015, 0.2289, 0.0358], ["H", "2i", 0.1024, 0.4593, 0.3308], ["H", "2i", 0.1549, 0.2396, 0.6119], ["H", "2i", 0.262, 0.4324, 0.9566], ["H", "2i", 0.3262, 0.6868, 0.2542], ["H", "2i", 0.4133, 0.411, 0.2933], ["O", "2i", 0.2661, 0.6741, 0.6404], ["O", "2i", 0.4427, 0.9804, 0.2366], ["N", "2i", 0.2436, 0.498, 0.2444]], "relaxed_in": "r²SCAN+rVV10", "starting_structure": "a measured one from the Crystallography Open Database"}, "values": {"band_gap_eV": 4.68, "gap_type": "indirect", "valence_top_at": "near k = (0.29, 0, −0.25)", "conduction_bottom_at": "zone-boundary point k = (0.5, −0.5, 0)", "least_direct_gap_eV": 4.81, "least_direct_gap_at": "near k = (−0.4, 0.52, 0.11)", "band_gap_with_spin_orbit_eV": 4.68}, "ground_state": {"method": "r²SCAN+rVV10", "program": "dft", "energy_above_hull_meV_per_atom": 125, "band_gap_eV": 3.39, "magnetic_order": "none"}, "notes_on_the_results": {"notes": ["Spin–orbit coupling doesn't change the gap in r²SCAN on this structure, and so is taken not to change HSE06's."]}, "run_times": {"this_property": ["HSE06 single point with band energies (24 atoms, 32 k-points, bands at 6 k-points): 13 s on 16 vCPUs (AMD EPYC).", "r²SCAN single point (24 atoms, 60 k-points): 9 s on 4 vCPUs (AMD EPYC).", "r²SCAN single point (24 atoms, 224 k-points): 9 s on 16 vCPUs (AMD EPYC).", "r²SCAN single point with band energies, 3 runs (24 atoms, 60 k-points): from 6 s (bands at 52 k-points) to 8 s (bands at 191 k-points) on 16 vCPUs (AMD EPYC), summing to 20 s.", "r²SCAN+SOC single point with band energies (24 atoms, 60 k-points, with a search for the band edges over many further k-points): 12 s on 16 vCPUs (AMD EPYC).", "Together these used 15 vCPU-minutes.", "Of these, the runs added for a study of the band edges with spin–orbit coupling (methods run: r²SCAN, r²SCAN+SOC) used 12 vCPU-minutes.", "A calculation may also rest on runs that weren't added for it."]}}